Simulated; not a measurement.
{"formula": "MgHg2Se2S", "space_group": "Cmc2_1", "property": "relaxed structure and formation energy", "method": {"name": "r²SCAN+rVV10", "program": "dft", "known_error": "On compounds with a large volume per atom in our tests, it missed measured formation enthalpies by 0.06 eV per atom and volumes by 1.7% on average. Its competing phases and elements may have used any of our builds. Put on one zero, their energies agreed within 0.13 meV per atom in nine of ten, but about one magnetic run in fifty ended in another state."}, "notes": ["A learned potential took the relaxation's first steps, and DFT finished it. No distortion of lower symmetry was looked for, except any that an order of spins or orbitals brings, so the crystal may be unstable against one.", "The values with spin–orbit coupling rest on a further run, with no atom moved. All the others leave it out.", "The hull is built from a list of measured and predicted phases of these elements, in the same method. Most of those were relaxed by a learned potential and then loosely by DFT, which in a few left the potential's cell as it was.", "Our list of phases has no other structure of this formula, so none was compared.", "Without spin–orbit coupling, a narrow gap in r²SCAN+rVV10 of a compound of Sb, Te, Hg or Tl can be too wide as well as too narrow."], "values": {"formation_energy_eV_per_atom": -0.65, "energy_above_hull_meV_per_atom": 85, "cohesive_energy_eV_per_atom": 2.61, "band_gap_eV": 0.76, "gap_is_direct": true, "least_direct_gap_eV": 0.76, "density_g_per_cm3": 6.38, "volume_Å3_per_atom": 26.7, "magnetic_order": "none", "formation_energy_with_spin_orbit_eV_per_atom": -0.658, "band_gap_with_spin_orbit_eV": 0.71, "least_direct_gap_with_spin_orbit_eV": 0.71, "dimensions_of_bonding": 3, "is_polar": true, "nearest_neighbours_Å": {"Mg–S": 2.44, "Hg–S": 2.57, "Mg–Se": 2.57}, "neighbours": {"Mg": "2 S at 2.44 Å and 2 Se at 2.57 Å [MgS₂Se₂ tetrahedron, angles 104 to 114°]", "Hg": "1 S at 2.57 Å and 3 Se (1 at 2.65, 1 at 2.66 and 1 at 2.67 Å) [HgSSe₃ tetrahedron]", "Se": "1 Mg at 2.57 Å and 3 Hg (1 at 2.65, 1 at 2.66 and 1 at 2.67 Å)", "S": "2 Mg at 2.44 Å and 2 Hg at 2.57 Å"}, "lowest_mixture_of_other_formulas": [{"formula": "HgSe", "space_group": "P3_221", "share_of_atoms": 0.667, "formation_energy_eV_per_atom": -0.254, "structure_is_from": "the Materials Project"}, {"formula": "MgS", "space_group": "Fm-3m", "share_of_atoms": 0.333, "formation_energy_eV_per_atom": -1.699, "structure_is_from": "the Materials Project"}], "energy_above_that_mixture_meV_per_atom": 85}, "structure": {"cell": {"a": 12.689, "b": 7.304, "c": 6.915}, "sites": [["Mg", "4a", 0, 0.1529, 0], ["Hg", "8b", 0.1619, 0.3232, 0.4789], ["Se", "8b", 0.1591, 0.3288, 0.8652], ["S", "4a", 0, 0.1498, 0.3524]], "relaxed_in": "r²SCAN+rVV10", "before_relaxation": {"source": "a calculated one from the Alexandria database", "space_group": "Cmc2_1", "cell": {"a": 12.869, "b": 7.429, "c": 7.026}, "sites": [["Mg", "4a", 0, 0.1513, 0], ["Hg", "8b", 0.162, 0.3232, 0.4782], ["Se", "8b", 0.1585, 0.3287, 0.8646], ["S", "4a", 0, 0.1487, 0.351]]}}, "notes_on_the_results": {"notes": ["Through its 2 Se and 2 S, Mg shares corners with 2 Mg (Mg–S–Mg 115°) and 10 Hg. Through its 3 Se and 1 S, Hg shares corners with 5 Mg and 7 Hg (Hg–S/Se–Hg 106 to 108°).", "The formation energy is relative to hcp Mg, solid Hg, trigonal Se and orthorhombic S₈.", "The HgSe in the mixture lies 24 meV per atom below its usual form, which is in space group F-43m (COD 9000047).", "No moments survive from a start with parallel spins.", "The band gap is direct, at Γ."]}, "run_times": {"relaxation_and_ground_state": ["The learned potential PET-MAD, first guess at the structure, which DFT may not use (12 atoms): 14 s on 4 vCPUs (AMD EPYC).", "r²SCAN+rVV10 single point, 4 runs (12 atoms): from 13 s (36 k-points) to 60 s (120 k-points) on 4 vCPUs (Intel Xeon), summing to 2.1 min.", "r²SCAN+rVV10 relaxation (12 atoms, 72 k-points, 6 steps): 52 s on 4 vCPUs (Intel Xeon Platinum 8488C).", "r²SCAN+rVV10 single point with band energies, 2 runs (12 atoms, 72 k-points): 11 s (bands at 4 k-points) and 48 s (bands at 84 k-points) on 4 vCPUs.", "r²SCAN+rVV10+SOC single point with band energies (12 atoms, 36 k-points, bands at 9 k-points): 39 s on 4 vCPUs (AMD EPYC 9R45).", "Together these used 19 vCPU-minutes."]}}